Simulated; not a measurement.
{"formula": "MnSb2O6", "space_group": "P-31m", "property": "band gap", "method": {"name": "HSE06, without phonons or spin–orbit coupling, but for the values that name the coupling", "program": "dft", "known_error": "In our tests on eight chalcogenides of divalent manganese, HSE06 missed the measured gap by 0.3 eV on average, and was about 1 eV too narrow in the one oxide."}, "notes": ["Whether the gap is direct is judged in the zone of the magnetic cell, which is twice as large as the crystal's primitive cell and folds its bands.", "Excitations within a partly filled d shell can absorb light far below this gap.", "That is with the moments along c, and is only an estimate, since a magnet's band edges may be other states in the two methods.", "The remaining notes are on the crystal's structure and ground state.", "A real form can lie above another if it is made at high pressure or temperature. DFT can also misrank two forms, as r²SCAN puts rutile above anatase, and hcp Co above bcc.", "r²SCAN+U can choose the wrong magnetic order, or give one to a crystal that really has none."], "caution": "The crystal's structure or ground state is in some doubt; see the notes after the results.", "structure": {"cell": {"a": 5.219, "c": 4.66}, "sites": [["Mn", "1a", 0, 0, 0], ["Sb", "2d", "1/3", "2/3", 0.5], ["O", "6k", 0.3576, 0, 0.2698]], "relaxed_in": "r²SCAN+U (U = 1.7 eV on Mn)", "starting_structure": "a measured one from the Crystallography Open Database"}, "values": {"band_gap_eV": 2.99, "gap_type": "direct", "least_direct_gap_eV": 2.99, "band_gap_with_spin_orbit_eV": 2.99, "sizes_of_the_largest_moments_within_atomic_spheres_μB": {"Mn": 4.38}}, "measured": ["Measured on Mn(SbO3)2 (P321): band gap 1.78 eV (nanostructure, photoacoustic spectroscopy).", "Measured on MnSb2O6 (P321): ordered moment 4.6 μB (for Mn, at 2.6 K, by neutron diffraction, on a powder).", "Measured on Mn(SbO3)2 (P321): ordered moment 4.12 μB (for Mn, 6 K, neutron powder diffraction)."], "ground_state": {"method": "r²SCAN+U", "program": "dft", "energy_above_hull_meV_per_atom": 27, "band_gap_eV": 2.06, "band_gap_with_spin_orbit_eV": 2.07, "magnetic_order": "antiferromagnetic"}, "notes_on_the_results": {"notes": ["Spin–orbit coupling doesn't change the gap in r²SCAN+U on this structure, and so is taken not to change HSE06's.", "The remaining notes are on the crystal's structure and ground state.", "The crystal lies 27 meV per atom above another structure of this formula, a measured one (COD 1530956) in space group P321.", "In rougher runs, whose k-points may differ, another magnetic order has nearly the lowest one's energy, and a gap in r²SCAN+U that is about 0.3 eV narrower."]}, "run_times": {"this_property": ["HSE06 single point (18 atoms, 48 k-points, spin-polarised): 56 s on 16 vCPUs (AMD EPYC)."]}}